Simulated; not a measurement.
{"formula": "BaVO3(IO3)", "space_group": "P1", "property": "relaxed structure and formation energy", "method": {"name": "r²SCAN", "program": "dft", "known_error": "On oxides and halides in our tests, it missed measured formation enthalpies by 0.07 eV per atom and volumes by 1% on average. Its competing phases and elements may have used any of our builds. Put on one zero, their energies agreed within 0.13 meV per atom in nine of ten, but about one magnetic run in fifty ended in another state."}, "notes": ["A learned potential took the relaxation's first steps, and DFT finished it. No distortion of lower symmetry was looked for, except any that an order of spins or orbitals brings, so the crystal may be unstable against one.", "The values with spin–orbit coupling rest on a further run, with no atom moved. All the others leave it out.", "The hull is built from a list of measured and predicted phases of these elements, in the same method. Most of those were relaxed by a learned potential and then loosely by DFT, which in a few left the potential's cell as it was.", "In our tests the cohesive energies of 22 transition metals missed by 0.4 eV per atom on average, and a compound carries its elements' errors in proportion.", "A label such as O1 counts that element's sites, in the structure's order.", "The formation energy is relative to bcc Ba, bcc V, solid I₂ and O₂ molecules.", "Our list of phases has no other structure of this formula, so none was compared.", "In our tests on thirteen oxides of pentavalent V, the gap in r²SCAN was from 13% narrower than the measured one to 30% wider, and more often wider."], "structure": {"cell": {"a": 5.146, "b": 5.282, "c": 5.587, "alpha": 95.56, "beta": 90.92, "gamma": 108.17}, "sites": [["Ba", "1a", 0, 0, 0], ["V", "1a", 0.3212, 0.7378, 0.4303], ["I", "1a", 0.6686, 0.3813, 0.5684], ["O", "1a", 0.2779, 0.4116, 0.3224], ["O", "1a", 0.4253, 0.0893, 0.6902], ["O", "1a", 0.4903, 0.9201, 0.2235], ["O", "1a", 0.5462, 0.6598, 0.6959], ["O", "1a", 0.9248, 0.4423, 0.8134], ["O", "1a", 0.9971, 0.7578, 0.4168]], "relaxed_in": "r²SCAN", "before_relaxation": {"source": "a calculated one from the Alexandria database", "space_group": "P1", "cell": {"a": 5.258, "b": 5.333, "c": 5.769, "alpha": 94.7, "beta": 91.71, "gamma": 109.99}, "sites": [["Ba", "1a", 0, 0, 0], ["V", "1a", 0.3227, 0.7353, 0.4277], ["I", "1a", 0.6566, 0.3754, 0.5614], ["O", "1a", 0.2924, 0.4054, 0.3219], ["O", "1a", 0.4048, 0.0733, 0.6808], ["O", "1a", 0.5017, 0.9301, 0.2288], ["O", "1a", 0.5529, 0.6618, 0.6888], ["O", "1a", 0.9151, 0.435, 0.8029], ["O", "1a", 0.9919, 0.73, 0.3874]]}}, "values": {"formation_energy_eV_per_atom": -1.929, "energy_above_hull_meV_per_atom": 63, "cohesive_energy_eV_per_atom": 4.71, "band_gap_eV": 2.99, "gap_is_direct": false, "least_direct_gap_eV": 3.19, "density_g_per_cm3": 4.76, "volume_Å3_per_atom": 15.94, "magnetic_order": "none", "formation_energy_with_spin_orbit_eV_per_atom": -1.921, "band_gap_with_spin_orbit_eV": 2.98, "least_direct_gap_with_spin_orbit_eV": 3.18, "dimensions_of_bonding": 3, "is_polar": true, "nearest_neighbours_Å": {"V–O": 1.66, "I–O": 1.82, "Ba–O": 2.69}, "neighbours": {"Ba": "8 O at 2.69 to 2.96 Å [1 more O at 3.38 Å]", "V": "5 O (3 at 1.66 to 1.71 and 2 at 2.02 to 2.16 Å)", "I": "5 O (3 at 1.82 to 1.86 and 2 at 2.41 to 2.47 Å) [IO₃ trigonal pyramid]", "O1 and O6": "1 V at 1.70 to 1.71 Å, 1 I at 2.41 to 2.47 Å and 1 Ba at 2.69 to 2.76 Å", "O2 and O4": "1 I at 1.85 to 1.86 Å, 1 V at 2.02 to 2.16 Å (I–O–V 107 to 111°) and 1 Ba at 2.76 to 2.87 Å", "O3": "1 V at 1.66 Å and 2 Ba at 2.85 and 2.96 Å", "O5": "1 I at 1.82 Å and 2 Ba at 2.78 and 2.93 Å"}, "shortest_distances_of_other_pairs_Å": {"Ba–V": 3.52}, "lowest_mixture_of_other_formulas": [{"formula": "Ba(IO3)2", "space_group": "C2/c", "share_of_atoms": 0.5, "formation_energy_eV_per_atom": -1.139, "structure_is_from": "the Materials Project"}, {"formula": "BaV2O6", "space_group": "C222", "share_of_atoms": 0.5, "formation_energy_eV_per_atom": -2.843, "structure_is_from": "the Materials Project"}], "energy_above_that_mixture_meV_per_atom": 63}, "notes_on_the_results": {"notes": ["Through its 8 O, Ba shares edges with 1 V and 1 I, and corners with 4 Ba, 4 V and 4 I. Through its 5 O, V shares edges with 1 Ba and 1 I, and corners with 4 Ba and 2 I. Through its 5 O, I shares edges with 1 Ba and 1 V, and corners with 4 Ba and 2 V.", "No moments survive from a start with parallel spins.", "The band gap is indirect, from the zone-boundary point k = (0, 0.5, −0.5) to the zone-boundary point k = (0, 0, 0.5). The least direct gap lies at the zone-boundary point k = (0, 0, 0.5). Here k is in the reciprocal axes of the conventional cell."]}, "run_times": {"relaxation_and_ground_state": ["The learned potential PET-OMat, first guess at the structure, which DFT may not use (9 atoms): 10 s on 4 vCPUs (AMD EPYC).", "r²SCAN single point, 2 runs (9 atoms): 12 s (48 k-points) and 24 s (64 k-points, spin-polarised) on 4 vCPUs (Intel Xeon).", "r²SCAN single point (9 atoms, 280 k-points): 7 s on 16 vCPUs (AMD EPYC).", "r²SCAN relaxation (9 atoms, 64 k-points, 10 steps): 15 s on 16 vCPUs (Intel Xeon).", "r²SCAN single point with band energies (9 atoms, 64 k-points, bands at 247 k-points): 24 s on 16 vCPUs (Intel Xeon).", "r²SCAN single point with band energies (9 atoms, 64 k-points, bands at 59 k-points): 29 s on 4 vCPUs (Intel Xeon).", "r²SCAN+SOC single point with band energies (9 atoms, 48 k-points, bands at 12 k-points): 18 s on 16 vCPUs (Intel Xeon).", "Together these used 22 vCPU-minutes."]}}